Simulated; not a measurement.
{"formula": "KAgCo2Cl6", "space_group": "C2/c", "property": "relaxed structure and formation energy", "method": {"name": "r²SCAN+U+rVV10 (U = 2.3 eV on Co)", "program": "dft", "known_error": "On oxides and halides with a U in our tests, it missed measured formation enthalpies by 0.03 eV per atom and volumes by 2% on average. Its competing phases and elements may have used any of our builds. Put on one zero, their energies agreed within 0.13 meV per atom in nine of ten, but about one magnetic run in fifty ended in another state."}, "notes": ["A learned potential took the relaxation's first steps, and DFT finished it. No distortion of lower symmetry was looked for, except any that an order of spins or orbitals brings, so the crystal may be unstable against one.", "The hull is built from a list of measured and predicted phases of these elements, in the same method. Most of those were relaxed by a learned potential and then loosely by DFT, which in a few left the potential's cell as it was.", "The energies of the metals with a U, and of O₂, F₂ and Cl₂, each have a shift that is fitted to measured formation enthalpies.", "A label such as Cl1 counts that element's sites, in the structure's order.", "The formation energy is relative to bcc K, fcc Ag, Co's fitted energy and Cl₂'s fitted energy.", "Our list of phases has no other structure of this formula, so none was compared.", "In our tests on five chlorides and bromides, the gap in r²SCAN with a U was up to 1.5 eV too narrow.", "r²SCAN+U+rVV10 can choose the wrong magnetic order, or give one to a crystal that really has none."], "caution": "Some of these results are doubtful; see the notes after them.", "structure": {"cell": {"a": 13.126, "b": 11.291, "c": 6.993, "beta": 106.27}, "sites": [["K", "4e", 0, 0.1866, 0.25], ["Ag", "4e", 0, 0.603, 0.25], ["Co", "8f", 0.2138, 0.0933, 0.7552], ["Cl", "8f", 0.1089, 0.4109, 0.1384], ["Cl", "8f", 0.1341, 0.0389, 0.0009], ["Cl", "8f", 0.1541, 0.2749, 0.6523]], "relaxed_in": "r²SCAN+U+rVV10 (U = 2.3 eV on Co)", "before_relaxation": {"source": "a calculated one from the Alexandria database", "space_group": "C2/c", "cell": {"a": 13.175, "b": 11.921, "c": 7.062, "beta": 106.32}, "sites": [["K", "4e", 0, 0.1934, 0.25], ["Ag", "4e", 0, 0.601, 0.25], ["Co", "8f", 0.2111, 0.0872, 0.7675], ["Cl", "8f", 0.1123, 0.418, 0.1365], ["Cl", "8f", 0.1404, 0.0381, 0.0201], ["Cl", "8f", 0.1473, 0.2569, 0.6686]]}}, "values": {"formation_energy_eV_per_atom": -1.177, "energy_above_hull_meV_per_atom": 42, "band_gap_eV": 2.36, "gap_is_direct": false, "least_direct_gap_eV": 2.42, "density_g_per_cm3": 3.19, "volume_Å3_per_atom": 24.87, "magnetic_order": "antiferromagnetic", "kind_of_order_is_decided_in_this_method": true, "net_moment_μB_per_formula_unit": 0.0, "dimensions_of_bonding": 3, "is_polar": false, "nearest_neighbours_Å": {"Co–Cl": 2.24, "Ag–Cl": 2.69, "K–Cl": 3.11}, "neighbours": {"K": "8 Cl at 3.11 to 3.31 Å", "Ag": "6 Cl (2 at 2.69, 2 at 2.70 and 2 at 2.83 Å) [AgCl₆ octahedron, angles 80 to 118°]", "Co": "4 Cl (2 at 2.24 and 2 at 2.33 Å) [CoCl₄ tetrahedron, angles 101 to 116°]", "Cl1": "1 Co at 2.24 Å, 2 Ag at 2.70 and 2.83 Å and 1 K at 3.11 Å", "Cl2": "2 Co at 2.33 Å (122° apart) and 2 K at 3.26 and 3.31 Å", "Cl3": "1 Co at 2.24 Å, 1 Ag at 2.69 Å (Co–Cl–Ag 127°) and 1 K at 3.13 Å"}, "shortest_distances_of_other_pairs_Å": {"K–Co": 3.99}, "lowest_mixture_of_other_formulas": [{"formula": "KCoCl3", "space_group": "Pnma", "share_of_atoms": 0.5, "formation_energy_eV_per_atom": -1.556, "structure_is_by_analogy": true}, {"formula": "CoCl2", "space_group": "R-3m", "share_of_atoms": 0.3, "formation_energy_eV_per_atom": -1.06, "structure_is_from": "the Materials Project"}, {"formula": "AgCl", "space_group": "Fm-3m", "share_of_atoms": 0.2, "formation_energy_eV_per_atom": -0.617, "structure_is_from": "the Materials Project"}], "energy_above_that_mixture_meV_per_atom": 42}, "notes_on_the_results": {"notes": ["Through its 6 Cl, Ag shares edges with 2 Ag, and corners with 6 Co. Through its 4 Cl, Co shares corners with 3 Ag and 2 Co (Co–Cl–Co 122°). That count leaves out K.", "Occupations of the d shells' natural orbitals, out of 1 for each spin, with U = 2.3 eV on Co: Co, majority 1.00 × 4, 0.99 and minority 0.99 × 2, 0.13, 0.10, 0.09.", "The electrons with a U may settle in several states, and this is the lowest that a search found in this cell.", "The band gap is indirect, from a point near k = (0.22, 0, −0.13) to the zone-boundary point k = (1, 0, 0). The least direct gap lies at a point near k = (0.33, 0, −0.13). Here k is in the reciprocal axes of the conventional cell."]}, "run_times": {"relaxation_and_ground_state": ["The learned potential PET-OMat, first guess at the structure, which DFT may not use (20 atoms): 8 s on 4 vCPUs (AMD EPYC).", "r²SCAN+U+rVV10 single point, 16 runs (spin-polarised): from 15 s (20 atoms, 24 k-points, light settings) to 81 s (20 atoms, 90 k-points) on 16 vCPUs, summing to 7.9 min.", "r²SCAN+U+rVV10 single point, 3 runs (20 atoms, light settings): from 38 s (24 k-points) to 57 s (12 k-points, spin-polarised) on 4 vCPUs (Intel Xeon), summing to 2.4 min.", "r²SCAN+U+rVV10 search for the lowest filling of the orbitals, 2 runs (20 atoms, 9 k-points, spin-polarised, light settings): 2.3 to 8.1 min each on 4 vCPUs (Intel Xeon).", "r²SCAN+U+rVV10 relaxation (20 atoms, 24 k-points, spin-polarised, 7 steps): 39 s on 16 vCPUs (Intel Xeon).", "r²SCAN+U+rVV10 single point with band energies, 3 runs (20 atoms, 90 k-points, spin-polarised): from 46 s (bands at 15 k-points) to 2.1 min (bands at 69 k-points) on 16 vCPUs (Intel Xeon), summing to 4.6 min.", "Together these used 4.3 vCPU-hours."]}}